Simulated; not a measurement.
{"formula": "AgFeBrCl3", "space_group": "P1", "property": "Bader charges", "method": {"name": "r²SCAN+U+rVV10 (U = 2.5 eV on Fe), with Bader's analysis of the density", "program": "our DFT code", "known_error": "In our tests on over 100 crystals, our DFT code's and VASP's mean charges of an element differed by 0.01 e in the median, and by about 0.3 e at most, in perchlorates, where our DFT code's match a calculation with all the electrons."}, "notes": ["A Bader charge is not an oxidation state: in a salt it's usually smaller, and in an alloy it also counts how the atoms share the space.", "Our own script averages the atoms' charges, and gives any maximum of the density on a bond between two like atoms of a non-metal or metalloid to those atoms.", "The remaining notes are on the crystal's structure and ground state.", "In our tests on five chlorides and bromides, the gap in r²SCAN with a U was up to 1.5 eV too narrow.", "r²SCAN+U+rVV10 can choose the wrong magnetic order, or give one to a crystal that really has none."], "values": {"mean_charges_e": {"Ag": 0.59, "Fe": 1.55, "Br": -0.46, "Cl": -0.56}, "mean_basin_volumes_Å3": {"Ag": 23.2, "Fe": 11.5, "Br": 36.1, "Cl": 31.4}}, "structure": {"cell": {"a": 5.576, "b": 5.566, "c": 6.545, "alpha": 113.77, "beta": 113.99, "gamma": 92.06}, "sites": [["Ag", "1a", 0, 0, 0], ["Fe", "1a", 0.7529, 0.2416, 0.5026], ["Br", "1a", 0.1546, 0.5872, 0.7472], ["Cl", "1a", 0.4348, 0.3815, 0.272], ["Cl", "1a", 0.6137, 0.1479, 0.7411], ["Cl", "1a", 0.8494, 0.8779, 0.2747]], "relaxed_in": "r²SCAN+U+rVV10 (U = 2.5 eV on Fe)", "starting_structure": "a calculated one from the Open Quantum Materials Database"}, "ground_state": {"method": "r²SCAN+U+rVV10", "program": "our DFT code", "energy_above_hull_meV_per_atom": 59, "magnetic_order": "antiferromagnetic"}, "run_times": {"this_property": ["Our DFT code, r²SCAN+U+rVV10 single point with Bader charges (12 atoms, 144 k-points, spin-polarised): 30 s on 16 vCPUs (AMD EPYC)."]}}